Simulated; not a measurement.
{"formula": "CsLiBaBr4", "space_group": "P2_1/m", "property": "orbital make-up of the electronic states", "method": {"name": "r²SCAN+rVV10, with Löwdin's projections of the states", "program": "our DFT code", "known_error": "In our tests on 61 crystals, our DFT code and VASP agreed within 0.05 eV on a centre and 1 point on a share nine times in ten, but another choice of orbitals often changes a share by 10 to 60% of itself, and typically moves a centre by 0.1 eV, or by 0.3 for an early metal's d and 0.7 for a metal's p."}, "notes": ["Our DFT code projects the states on free atoms' orbitals, made orthogonal by Löwdin's method, and our own script averages over energy, so counts and shares are approximate.", "A shell's centre is the mean energy of the middle 80% of its filled states, over all its element's atoms, and its marks are the means around their 10% and 90% points. Its count includes its share of the bonds, so a formally empty shell has one too.", "Energies are from the valence-band top, and states are counted down to −17 eV. A shell may have gaps between its marks, so its centre is a mean and needn't be a level. Weight in a distant band can pull a mark far out, and the centre too.", "The shares of the highest filled and the lowest empty state are means over any states that are degenerate with them. Those within 0.3 eV can differ, since a flatter band nearby can outweigh that state.", "The rest of the states lies in shells that aren't named, such as most elements' outer s, or in no orbital, as between the atoms. At the lowest empty state it is so large that the named shells are a poor description. Most metals' empty p shells aren't projected on, so their neighbours' counts and shares take in part of that weight.", "The empty d shell of Ba is projected on for the shares, and not for the counts.", "The empty d shell of Cs isn't projected on, so the other atoms' shares take in part of that weight.", "The d shell of Ba is wide enough to take in part of the neighbours' states, so its weight in the filled states can be too high.", "These states are calculated without spin–orbit coupling, which would split Ba 5p, Br 4p and Cs 5p.", "The remaining notes are on the crystal's structure and ground state.", "The gap of a halide in r²SCAN+rVV10 is typically 25 to 35% too narrow, by our tests."], "structure": {"cell": {"a": 7.055, "b": 7.375, "c": 9.931, "beta": 110.94}, "sites": [["Cs", "2e", 0.2262, 0.25, 0.4307], ["Li", "2e", 0.6994, 0.25, 0.8008], ["Ba", "2e", 0.2747, 0.25, 0.9508], ["Br", "2e", 0.8976, 0.25, 0.6446], ["Br", "2e", 0.898, 0.25, 0.0634], ["Br", "4f", 0.467, 0.5078, 0.7663]], "relaxed_in": "r²SCAN+rVV10", "starting_structure": "a calculated one from the Alexandria database"}, "values": {"filled_shells": {"Cs 5p": {"electrons_per_atom": 6.0, "centre_eV": -6.63, "lower_mark_eV": -6.7, "upper_mark_eV": -6.6}, "Ba 5p": {"electrons_per_atom": 6.0, "centre_eV": -11.33, "lower_mark_eV": -11.8, "upper_mark_eV": -11.2}, "Br 4p": {"electrons_per_atom": 5.8, "centre_eV": -1.14, "lower_mark_eV": -2.0, "upper_mark_eV": -0.5}}, "shares_within_0.3_eV_of_the_valence_band_top_percent": {"Br 4p": 97, "Ba 5d": 1, "the rest": 1}, "shares_within_0.3_eV_of_the_conduction_band_bottom_percent": {"Ba 5d": 67, "Br 4p": 4, "the rest": 29}, "shares_of_the_highest_filled_state_percent": {"Br 4p": 98, "Ba 5d": 1, "the rest": 1}, "shares_of_the_lowest_empty_state_percent": {"Ba 5d": 23, "Br 4p": 2, "the rest": 75}}, "ground_state": {"method": "r²SCAN+rVV10", "program": "our DFT code", "energy_above_hull_meV_per_atom": 24, "magnetic_order": "none"}, "notes_on_the_results": {"notes": ["The highest energy at which Cs 5p holds most of the states is −6.52 eV, and the next band begins 4.00 eV above that. The highest energy at which Ba 5p holds most of the states is −11.12 eV, and the next band begins 4.40 eV above that."]}, "run_times": {"this_property": ["Our DFT code, r²SCAN+rVV10 single point with density of states, 2 runs (14 atoms, 48 k-points, 432-point k-mesh for the density of states): 73 to 80 s each on 16 vCPUs (Intel Xeon).", "Of these, the runs added for the analysis of the shells (methods run: r²SCAN+rVV10) used 21 vCPU-minutes.", "Of these, the runs added for the analysis of the band edges (methods run: r²SCAN+rVV10) used 19 vCPU-minutes.", "A calculation may also rest on runs that weren't added for it."]}}